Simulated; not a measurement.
{"formula": "Bi4Se5S", "space_group": "C2/m", "property": "Bader charges", "method": {"name": "r²SCAN+rVV10, with Bader's analysis of the density", "program": "our DFT code", "known_error": "In our tests on over 100 crystals, our DFT code's and VASP's mean charges of an element differed by 0.01 e in the median, and by about 0.3 e at most, in perchlorates, where our DFT code's match a calculation with all the electrons."}, "notes": ["Sites are numbered by element in the order of the structure's list, and are given only where an element's atoms differ by 0.05 e or more.", "A Bader charge is not an oxidation state: in a salt it's usually smaller, and in an alloy it also counts how the atoms share the space.", "Our own script averages the atoms' charges, and gives any maximum of the density on a bond between two like atoms of a non-metal or metalloid to those atoms.", "The values leave out spin–orbit coupling.", "The remaining notes are on the crystal's structure and ground state.", "Without spin–orbit coupling, the gap in r²SCAN+rVV10 of a compound of Pb, Bi or Po can be far wider than the real one, as it is in PbTe and Bi₂Te₃.", "With spin–orbit coupling a gap in r²SCAN+rVV10 is usually too narrow, so it needn't be nearer the real one than the gap without."], "values": {"mean_charges_e": {"Bi": 1.15, "Se": -0.72, "S": -0.97}, "charges_of_unlike_sites_e": {"Se1": -0.79, "Se2": -0.76, "Se3": -0.66}, "mean_basin_volumes_Å3": {"Bi": 23.8, "Se": 35.0, "S": 26.6}}, "structure": {"cell": {"a": 18.18, "b": 4.14, "c": 8.152, "beta": 104.35}, "sites": [["Bi", "4i", 0.1759, 0, 0.591], ["Bi", "4i", 0.485, 0, 0.2377], ["Se", "2a", 0, 0, 0], ["Se", "4i", 0.3333, 0, 0.6702], ["Se", "4i", 0.3331, 0, 0.156], ["S", "2c", 0, 0, 0.5]], "relaxed_in": "r²SCAN+rVV10", "starting_structure": "a calculated one from the Alexandria database"}, "ground_state": {"method": "r²SCAN+rVV10", "program": "our DFT code", "energy_above_hull_meV_per_atom": 87, "magnetic_order": "none"}, "run_times": {"this_property": ["Our DFT code, r²SCAN+rVV10 single point with Bader charges (10 atoms, 135 k-points): 11 s on 16 vCPUs (AMD EPYC)."]}}